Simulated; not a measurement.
{"formula": "AlAsO4", "space_group": "Cmmm", "property": "elastic stiffness", "method": {"name": "r²SCAN, from the stresses under strains of about 1% with the atoms relaxed, at 0 K", "program": "dft", "known_error": "In our tests of r²SCAN on semiconductors and insulators without moments, the bulk modulus was typically 6% from the measured one (167 crystals), and the shear modulus 4%, mostly too high (57)."}, "notes": ["The constants are the independent ones, in Voigt's notation, with x along a and y in the plane of a and b.", "The first three moduli are a polycrystal's, as Hill's means of Reuss's and Voigt's bounds, and they give the sound speeds and the Debye temperature. The hydrostatic bulk modulus is a single crystal's, in the limit of zero pressure. The minimum conductivity is Cahill's estimate of what vibrations alone would carry in the same solid fully disordered, at high temperature, and isn't the crystal's.", "An elastically stable crystal can still have unstable vibrations.", "The remaining notes are on the crystal's structure and ground state.", "The gap in r²SCAN is typically 20 to 30% too narrow, by our tests."], "caution": "The crystal's structure or ground state is in some doubt; see the notes after the results.", "structure": {"cell": {"a": 5.993, "b": 6.339, "c": 2.827}, "sites": [["Al", "2a", 0, 0, 0], ["As", "2c", 0.5, 0, 0.5], ["O", "4h", 0.2003, 0, 0.5], ["O", "4i", 0, 0.3099, 0]], "relaxed_in": "r²SCAN", "starting_structure": "a calculated one from the Alexandria database"}, "values": {"bulk_modulus_GPa": 237, "shear_modulus_GPa": 160, "young_modulus_GPa": 391, "poisson_ratio": 0.22, "elastically_stable": true, "elastic_constants_GPa": {"C11": 666, "C12": 16.6, "C13": 150, "C22": 365, "C23": 147, "C33": 569, "C44": 150, "C55": 207, "C66": 82.1}, "density_g_per_cm3": 5.13, "hydrostatic_bulk_modulus_GPa": 226, "bulk_modulus_bounds_GPa": [226, 247], "shear_modulus_bounds_GPa": [146, 173], "universal_anisotropy_index": 1.0, "bulk_over_shear_modulus": 1.48, "young_moduli_along_x_y_z_GPa": [625, 326, 479], "linear_compressibilities_along_x_y_z_per_TPa": [1.26, 2.36, 0.82], "longitudinal_sound_speed_km_per_s": 9.36, "transverse_sound_speed_km_per_s": 5.58, "mean_sound_speed_km_per_s": 6.18, "debye_temperature_K": 886, "minimum_lattice_thermal_conductivity_W_per_m_K": 2.6}, "measured": ["Measured on AlAsO4 (trigonal, P3121): bulk modulus 36 GPa.", "Measured on AlAsO4 (low-quartz type, P3121): bulk modulus 36 GPa (single crystal, single-crystal X-ray diffraction in diamond-anvil cell).", "Measured on AlAsO4 (alarsite, P3121): density 3.32 g/cm³.", "Measured on AlAsO4 (trigonal, P3121): density 3.25 g/cm³ (298 K)."], "ground_state": {"method": "r²SCAN", "program": "dft", "energy_above_hull_meV_per_atom": 11, "magnetic_order": "none"}, "notes_on_the_results": {"notes": ["The remaining notes are on the crystal's structure and ground state.", "The crystal lies 11 meV per atom above another structure of this formula, a measured one (COD 9008401) in space group P3_221."]}, "run_times": {"this_property": ["r²SCAN relaxation in a fixed cell for the elastic constants, 7 runs (6 atoms, 350 k-points): from 7 s (1 step) to 18 s (4 steps) on 4 vCPUs (AMD EPYC), summing to 1.7 min."]}}